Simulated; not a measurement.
{"defect": "a dangling bond on C, backed by three Si", "passivant": "H", "place": "0.9 Å into the 4H-SiC from interface 2, the C face, (000-1), of 4H-SiC under SiO₂", "stack": "SiO₂ on the polar faces of 4H-SiC", "series": ["one dangling bond's passivants (at H186, a dangling bond on C, backed by three Si) in a stack of SiO₂ on the polar faces of 4H-SiC, by the passivant", "H on the dangling bonds in a stack of SiO₂ on the polar faces of 4H-SiC"], "model": "The clean cell has 282 atoms and is 11.1 × 11.1 Å in the plane. It repeats 15 Å of 4H-SiC and 11 Å of amorphous SiO₂, with no vacuum. In the plane the 4H-SiC has r²SCAN's lattice constant (a = 3.078 Å). The film is one small, fully bonded network of about 2.2 g/cm³, which stands in for the glass. Interface 1 has 11 Si–O bonds to the film, with one C adatom on three Si. Interface 2 has eight C–Si and three C–O bonds to the film. The cell is one of 48 networks that were annealed by switching bonds under a model of springs, with eight H atoms on chosen sorts of site. The learned potential PET-MAD relaxed the lowest, and r²SCAN chose among eight for a low energy, a clean gap, a small field in the channel and a usual density. The cell was aged until 47 anneals and pushes with PET-MAD proposed nothing that r²SCAN put 0.01 eV lower. r²SCAN then relaxed its atoms and its period. A real interface has many local structures, and this is only one.", "method": "Plane-wave PAW DFT in our DFT code, with waves that fade out about a cutoff of 510 eV and end at 561, the one k-point (¼, ¼, ¼) and 0.01 eV of Gaussian smearing. The meta-GGA r²SCAN and the screened hybrid HSE06 each relaxed all the atoms, at a fixed lattice. The learned potential PET-MAD, which knows no charge, relaxed 12 starts of the bare defect and 13 with the passivant, and proposed their forms. Rough neutral single points, and then the relaxed states' orbitals, suggested which charges could be stable with the Fermi level between about -1.6 and 4.7 eV on HSE06's scale below. No charge past ±4 was tried, nor past ±2 in a cell that differs from the clean one only by an O atom or an added H. r²SCAN relaxed the likeliest forms, and any that were built by rule, with the charge +1, 0 or −1 when bare and +2 or 0 with the passivant. In each charge that the passivated one held, it also relaxed any new form among the lowest two that another learned potential found from those forms and 32 or more distortions. HSE06 relaxed the lowest of them, and further starts. Each charge's lowest state was then solved again with a free spin and a search for lower electronic states. A charge counts only if it stays at the defect, and its periodic images are removed by this study's own solution of Komsa and Pasquarello's model for layered dielectrics. The single points are only of the charges that HSE06 holds. So small a cell can't show a shallow level. A layer's band edges are calculated apart, in the same functional on a k-mesh, and lined up by the potential at its inner atoms. They are the bulk material's, and lack a thin layer's confinement, though a monolayer's are those of the lone sheet. A crystal's have r²SCAN's shift from spin–orbit coupling, which nothing else has, and a glass's lie in the tails of its bands. No energy has vibrations or temperature.", "known_errors": "Against 10 measured activation energies of H₂'s reaction with dangling bonds and of the H's loss, with zero-point terms, HSE06 was 0.35 eV off on average (16% of their size). That missed our marks, but beat predicting no change between like cases. The others' mean misses were: HISS 0.36 eV (17%), r²SCAN 0.39 eV (18%). At the Si and Ge of a channel, its barriers counted from H₂ in the gas were on average 0.33 eV too low (21%), and its energies to free an H atom 0.48 eV too high (18%). Some of the measured barriers count from H₂ dissolved in the oxide, which could move that first error by 0.1 eV (6%) either way. Those are all in Si, SiGe, SiC or SiO₂, and no other material's, passivant's or step's energy was checked. r²SCAN's anharmonic X–H stretches were on average 2.6% from 12 measured ones, some of them on free surfaces. That failed our check, as it did no better between like cases than predicting no change. Against 10 measured levels of dangling bonds at Si and SiC under SiO₂, HSE06 was 0.58 eV off on average (28% of the gap). That failed our check, as it did no better between like cases than predicting no change. On Si its +1/0 levels were on average 0.31 eV too low (28%), and its 0/−1 levels 0.13 eV too high (12%). On SiC those of a C adatom over a second-layer C, which may not be the measured centre, were 2.01 eV too high (62%). On the hollow site, which was tried afterwards, its +1/0 level was 0.43 eV too low (13%), and its 0/−1 level 0.92 eV too high (28%). Against 46 measured levels of main-group defects in bulk crystals, placed in the middle of such stacks' channels, HSE06 gave a value for 43, and was 0.13 eV off on average (7% of the gap). That missed our marks, but beat predicting no change between like cases. Against 24 measured levels of transition metals placed likewise, HSE06 was 0.18 eV off on average (13% of the gap). That passed our check. Against 9 measured levels in insulators, which are less surely assigned, HSE06 gave a value for 7, and was 0.54 eV off on average (8% of the insulator's calculated gap), mostly too low. That missed our marks, but beat predicting no change between like cases. Against 36 measured valence offsets at insulators, HSE06 was 0.73 eV off on average (36% of their size), mostly too low. That missed our marks, but beat predicting no change between like cases. HSE06's isotropic hyperfine couplings were a median of 22% from 9 measured ones. That missed our marks, but beat predicting no change between like cases. This stack's HSE06 barrier for holes from 4H-SiC into amorphous SiO₂, at its (0001) face, is 0.64 eV (23%) under the median of 4 laboratories' measurements, which span 1.1 eV. This stack's HSE06 barrier for electrons from the valence edge of 4H-SiC into amorphous SiO₂, at its (0001) face, is 0.72 eV (12%) under one laboratory's measurement. A 4×4 k-mesh moved r²SCAN's formation energies of seven defects by up to 0.03 eV (about 1%) in a stack on Si that is 12 Å wide, and a Si vacancy's by 0.18 eV (about 5%) in one of 11 Å. The search for forms had one round unless the method says two, and it can miss a lower one, above all in a glass. After one round, a harder search put some charge over 0.1 eV lower in r²SCAN in 18 of 70 random defects, by 0.55 eV on average (19% of those formation energies) and up to 1.3. After two, a third round did so in 8 of 50 others, by 0.47 eV on average (23% of those formation energies) and up to 1.0. A state with fewer than two unpaired electrons had our DFT code's light search for lower electronic states, and its standard one lowered none of 180 such states. In 139 defects, VASP's r²SCAN levels on the same structures differed by 0.02 eV on average (0.8% of the first layer's HSE06 gap). In 73 cases drawn at random, a wider search from another seed found a passivated form over 0.1 eV lower in r²SCAN for 21, by up to 3.44 eV (74% of its binding energy). In 69 cases, VASP's r²SCAN binding energy on the same structures differed by 0.03 eV on average (0.5%).", "notes": ["The passivated site is the clean stack's own, which was built round this H.", "In each charge the search preferred forms in which the passivant stays as a cap on that atom. One with other bonds can be lower.", "The lone interstitial: In HSE06's charge +1 it brings the new bonds Si87–H283 and C102–H283. In HSE06's charge −1 it brings the new bonds Si76–H283, Si81–H283, Si87–H283 and Si116–H283.", "Bare: At a level outside the gap of 4H-SiC, one of the two charges would in time give its carrier to those bands. It stays at the defect here, since this thin cell's gap is wider or its own atoms hold it.", "With the passivant: Other charges were tried only in r²SCAN, which gave none that HSE06 took up. This cell can't show a shallow level."], "conventions": "Edges, levels and orbitals count from each functional's own valence edge of 4H-SiC, where that layer comes nearest to the bare defect, though a lone interstitial inside that layer counts from the edge at its own place. A built-in field makes that edge vary with depth, which moves any energy that changes the charge. A binding energy is what it takes to remove the passivant, and a reaction energy is negative where passivation gives energy off. An energy at an edge or at mid-gap has the Fermi level there in 4H-SiC, and each defect in its lowest held charge. Atoms keep their numbers in the clean stack, added ones follow those, and z runs across the layers. Each near atom is at its periodic image nearest the defect, so a bond may cross the cell's edge. An IAO charge is an atom's charge in our DFT code's intrinsic atomic orbitals.", "band_edges_eV": {"HSE06": {"4H-SiC": {"valence": 0.0, "conduction": 3.13}, "amorphous SiO₂": {"valence": -2.36, "conduction": 5.11}}, "HISS": {"4H-SiC": {"valence": 0.0, "conduction": 3.67}, "amorphous SiO₂": {"valence": -2.67, "conduction": 5.87}}, "TASK": {"4H-SiC": {"valence": 0.0, "conduction": 2.96}, "amorphous SiO₂": {"valence": -2.12, "conduction": 6.38}}, "r²SCAN": {"4H-SiC": {"valence": 0.0, "conduction": 2.6}, "amorphous SiO₂": {"valence": -1.92, "conduction": 4.44}}, "G₀W₀ from HSE06, in the bulk crystal, on HSE06's scale, with no like correction to the defect's levels": {"known_error": "G₀W₀'s edges aren't shown to be better than the hybrids'. It has no vertex terms or vibrations, its gap of Si is 1.41 eV, or 26% over the 1.12 measured at room temperature, and a start from r²SCAN made seven crystals' gaps 6 to 15% narrower.", "4H-SiC": {"valence": -0.68, "conduction": 3.01}}}, "binding_energy_eV": {"against a free H atom": {"with both in charge 0": {"HSE06": 4.34, "HISS": 4.37, "r²SCAN": 4.28}, "at the valence edge": {"HSE06": 4.34, "HISS": 4.37, "r²SCAN": 4.28}, "at mid-gap": {"HSE06": 4.34, "HISS": 4.37, "r²SCAN": 4.28}, "at the conduction edge": {"HSE06": 3.06, "HISS": 2.97, "r²SCAN": 3.17}}, "against interstitial H, as found at one place 7.0 Å into the 4H-SiC": {"at the valence edge, where HSE06 gives that the charge +1": {"HSE06": 2.66, "r²SCAN": 2.94}, "at mid-gap, where HSE06 gives that the charge +1": {"HSE06": 4.23, "r²SCAN": 4.24}, "at the conduction edge, where HSE06 gives that the charge −1": {"HSE06": 1.84, "r²SCAN": 2.01}}}, "reaction_energy_at_mid-gap_eV": {"exchanging atoms with H₂ molecules": {"HSE06": -2.07, "HISS": -2.11, "r²SCAN": -1.95}}, "effect on the gap of 4H-SiC": {"bare, it has a deep level in the gap; with the passivant, it is neutral across the gap": ["HSE06", "HISS", "r²SCAN"]}, "lowest_held_charges_as_the_Fermi_level_rises_through_that_gap": {"bare": {"HSE06": ["0", "−1"], "HISS": ["0", "−1"], "TASK": ["0", "−1"], "r²SCAN": ["0", "−1"]}, "passivated": {"HSE06": ["0"], "HISS": ["0"], "r²SCAN": ["0"]}}, "charge_transition_levels_eV": {"bare": {"+1/0": {"HSE06": -0.1, "HISS": -0.06, "TASK": -0.25}, "0/−1": {"HSE06": 1.86, "HISS": 2.27, "TASK": 1.53, "r²SCAN": 1.49}}, "passivated": "No deep level was found."}, "agreement_of_the_functionals": {"spread_of_the_binding_energy_at_mid-gap": "0.09 eV, or 2% of HSE06's binding energy", "all_give_the_reaction_with_the_elements_one_sign": true, "all_give_one_effect_on_the_gap": true}, "bare_at_mid-gap_in_HSE06": [{"charge": "0", "net_spin_moment_mu_B": 1, "atoms": [{"atom": "C12", "bonds_angstrom": {"Si27": 1.838, "Si29": 1.843, "Si26": 1.844}, "bond_angles_degrees": [114.8, 115.4, 116.7], "iao_charge": -0.83, "iao_charge_in_the_clean_stack": -1.0}], "largest_move_of_a_host_atom_angstrom": {"within 5 Å": 0.14, "beyond": 0.04}, "hirshfeld_spins": {"C12": 0.6}, "hyperfine_couplings_MHz": [{"atom": "C12", "isotope": "C-13", "isotropic": 98.8, "principal_values": [33.4, 33.5, 229.6]}, {"atom": "Si29", "isotope": "Si-29", "isotropic": 34.2, "principal_values": [33.0, 33.4, 36.2]}, {"atom": "Si27", "isotope": "Si-29", "isotropic": 32.4, "principal_values": [31.2, 31.8, 34.1]}, {"atom": "Si26", "isotope": "Si-29", "isotropic": 31.9, "principal_values": [30.8, 31.2, 33.8]}], "localised_orbitals": [{"eV": 2.34, "spin": "down", "filling": 0.0, "share_on_the_near_atoms": 0.86, "largest_shares": {"C12": 0.55}}], "included_correction_for_periodic_images_eV": 0.0}], "passivated_in_HSE06": [{"charge": "0", "net_spin_moment_mu_B": 0, "atoms": [{"atom": "C12", "bonds_angstrom": {"H186": 1.093, "Si27": 1.859, "Si26": 1.867, "Si29": 1.868}, "bond_angles_degrees": [106.5, 106.7, 107.3, 111.2, 111.8, 112.9], "iao_charge": -1.0, "iao_charge_in_the_clean_stack": -1.0}, {"atom": "H186", "bonds_angstrom": {"C12": 1.093}, "iao_charge": 0.21, "iao_charge_in_the_clean_stack": 0.21}], "distances_across_the_defect_angstrom": {"C12–H186": 1.09}, "largest_move_of_a_host_atom_angstrom": {"within 5 Å": 0.0, "beyond": 0.0}, "included_correction_for_periodic_images_eV": 0.0, "near_atoms_angstrom": {"C12": [0.01, -0.01, 0.55], "H186": [-0.01, 0.01, -0.55], "Si27": [-1.26, 1.22, 1.13], "Si29": [1.74, 0.5, 1.04], "Si26": [-0.42, -1.74, 1.1], "O233": [1.69, 0.21, -1.94], "O237": [-2.1, -0.33, -1.88], "O228": [-0.55, -2.26, -1.95], "C5": [-0.78, 2.9, 0.41], "C8": [-2.12, -2.2, 0.39], "C10": [0.86, -2.96, 0.47], "C15": [2.98, -0.79, 0.47], "Si209": [-2.04, -1.88, -1.46], "Si204": [2.83, -0.77, -1.39], "O263": [0.32, 2.21, -2.39], "C44": [1.74, 0.49, 2.95], "C42": [-1.26, 1.21, 3.0], "C41": [-0.41, -1.75, 2.98], "Si210": [1.14, 1.09, -3.17]}}], "hydrogen's_vibrations_in_r²SCAN": {"charge": "0", "stretches_with_only_that_bond's_atoms_moving_per_cm": [{"bond": "C12–H186", "length_angstrom": 1.093, "with_H": {"harmonic": 3069, "anharmonic_fundamental": 2952}, "with_D": {"harmonic": 2253, "anharmonic_fundamental": 2190}}], "harmonic_modes_of_its_H_with_all_other_atoms_held_per_cm": [948, 971, 2964], "their_zero_point_energy_eV": {"H": 0.303, "D": 0.214}}, "charges_tried_and_not_held_with_the_passivant": {"r²SCAN": {"+2": "a hole lay in the stack's own filled states, wholly or in part"}}, "run_times": ["r²SCAN relaxation in our DFT code, 26 runs (281 to 283 atoms): 48 to 201 s each on 16 vCPUs (AMD EPYC, Intel Xeon, Intel Xeon 6975P-C).", "search of the defect's forms with the learned potential PET-MAD, 4 runs (281 to 283 atoms): 208 to 900 s each on 16 vCPUs (AMD EPYC, Intel Xeon).", "r²SCAN single point with a search for lower states in our DFT code, 9 runs (281 to 283 atoms): 88 to 753 s each on 16 vCPUs (AMD EPYC, Intel Xeon, Intel Xeon 6975P-C).", "r²SCAN rough single points on the proposed forms in our DFT code, 10 runs (281 to 283 atoms): 31 to 158 s each on 16 vCPUs (AMD EPYC, Intel Xeon).", "HSE06 relaxation in our DFT code, 10 runs (281 to 283 atoms): 197 to 911 s each on 16 vCPUs (AMD EPYC, AMD EPYC 9755, Intel Xeon, Intel Xeon 6975P-C).", "HSE06 single point with a search for lower states in our DFT code, 4 runs (282 to 283 atoms): 28 to 41 s each on one H200.", "HSE06 single point with a search for lower states in our DFT code, 4 runs (281 to 282 atoms): 785 to 1,143 s each on 32 vCPUs (AMD EPYC, AMD EPYC 9755, Intel Xeon).", "HISS single point with a search for lower states in our DFT code, 4 runs (281 to 282 atoms): 1,065 to 2,371 s each on 32 vCPUs (AMD EPYC 9755, Intel Xeon).", "HISS single point with a search for lower states in our DFT code (282 atoms): 53 s on one H200.", "TASK single point with a search for lower states in our DFT code, 4 runs (281 to 282 atoms): 84 to 420 s each on 16 vCPUs (AMD EPYC, AMD EPYC 9755, AMD EPYC 9R45, Intel Xeon 6975P-C).", "relaxations with a learned potential, and not DFT, 7 runs (282 to 283 atoms): 7 to 13 s each on one shared H100.", "r²SCAN displacements of hydrogen in our DFT code (282 atoms): 670 s on 16 vCPUs (Intel Xeon Platinum 8488C).", "HSE06 relaxation in our DFT code (283 atoms): 26 s on one H100."]}